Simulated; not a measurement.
{"formula": "Rb6Si10O23", "space_group": "Amm2", "property": "orbital make-up of the electronic states", "method": {"name": "r²SCAN, with Löwdin's projections of the states", "program": "our DFT code", "known_error": "In our tests on 61 crystals, our DFT code and VASP agreed within 0.05 eV on a centre and 1 point on a share nine times in ten, but another choice of orbitals often changes a share by 10 to 60% of itself, and typically moves a centre by 0.1 eV, or by 0.3 for an early metal's d and 0.7 for a metal's p."}, "notes": ["Our DFT code projects the states on free atoms' orbitals, made orthogonal by Löwdin's method, and our own script averages over energy, so counts and shares are approximate.", "A shell's centre is the mean energy of the middle 80% of its filled states, over all its element's atoms, and its marks are the means around their 10% and 90% points. Its count includes its share of the bonds, so a formally empty shell has one too.", "What a shell has below the lowest energy that is counted, as in the 2s bands of N, O and F, is left out, so its count can be short.", "Energies are from the valence-band top, and states are counted down to −12 eV, or −17 for Rb 4p. A shell may have gaps between its marks, so its centre is a mean and needn't be a level. Weight in a distant band can pull a mark far out, and the centre too.", "The shares of the highest filled and the lowest empty state are means over any states that are degenerate with them. Those within 0.3 eV can differ, since a flatter band nearby can outweigh that state.", "These states are calculated without spin–orbit coupling, which would split Rb 4p.", "The remaining notes are on the crystal's structure and ground state.", "The gap in r²SCAN is typically 20 to 30% too narrow, by our tests."], "caution": "Some of these results are doubtful; see the notes after them.", "values": {"filled_shells": {"Rb 4p": {"electrons_per_atom": 6.0, "centre_eV": -8.82, "lower_mark_eV": -9.0, "upper_mark_eV": -8.6}, "Si 3p": {"electrons_per_atom": 0.9, "centre_eV": -4.96, "lower_mark_eV": -7.9, "upper_mark_eV": -1.4}, "O 2p": {"electrons_per_atom": 5.2, "centre_eV": -2.95, "lower_mark_eV": -7.1, "upper_mark_eV": -0.3}}, "shares_within_0.3_eV_of_the_valence_band_top_percent": {"O 2p": 94, "Si 3p": 3, "the rest": 3}, "shares_within_0.3_eV_of_the_conduction_band_bottom_percent": {"O 2p": 2, "Si 3p": 1, "the rest": 97}, "shares_of_the_highest_filled_state_percent": {"O 2p": 95, "Si 3p": 3, "the rest": 3}, "shares_of_the_lowest_empty_state_percent": {"O 2p": 1, "the rest": 99}}, "structure": {"cell": {"a": 8.122, "b": 16.454, "c": 9.348}, "sites": [["Rb", "2a", 0, 0, 0.0034], ["Rb", "2b", 0.5, 0, 0], ["Rb", "4d", 0, 0.121, 0.6343], ["Rb", "4e", 0.5, 0.1195, 0.6353], ["Si", "4c", 0.2001, 0, 0.3566], ["Si", "8f", 0.1898, 0.204, 0.9429], ["Si", "8f", 0.3117, 0.1697, 0.238], ["O", "2a", 0, 0, 0.3388], ["O", "4c", 0.2589, 0, 0.5161], ["O", "4d", 0, 0.2304, 0.9049], ["O", "4e", 0.5, 0.1743, 0.1809], ["O", "8f", 0.1993, 0.2138, 0.119], ["O", "8f", 0.2434, 0.1196, 0.8805], ["O", "8f", 0.2625, 0.0758, 0.2554], ["O", "8f", 0.2981, 0.2165, 0.3891]], "relaxed_in": "r²SCAN", "starting_structure": "a calculated one from the Materials Project"}, "ground_state": {"method": "r²SCAN", "program": "our DFT code", "energy_above_hull_meV_per_atom": 7, "magnetic_order": "none"}, "notes_on_the_results": {"notes": ["The highest energy at which Rb 4p holds most of the states is −8.51 eV, with no empty range between that and the next filled states.", "The rest of the states lies in shells that aren't named, such as most elements' outer s, or in no orbital, as between the atoms. At the conduction-band bottom it is so large that the named shells are a poor description. Most metals' empty p shells aren't projected on, so their neighbours' counts and shares take in part of that weight.", "The remaining notes are on the crystal's structure and ground state.", "Another structure of this formula, a measured one (COD 1528018) in space group Amm2 too but with its atoms arranged differently, lies 6 meV per atom below the crystal."]}, "run_times": {"this_property": ["Our DFT code, r²SCAN single point with density of states (39 atoms, 3×3×3 k-mesh, 7×7×7 k-mesh for the density of states): 2.0 min on 16 vCPUs (AMD EPYC)."]}}